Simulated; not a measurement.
{"formula": "Na2TiSb2S6", "space_group": "C2/m", "property": "refractive index and optical absorption", "method": {"name": "r²SCAN by independent particles, moved to HSE06's gap, without excitons, local fields, phonons or spin–orbit coupling", "program": "dft", "known_error": "In our tests on 54 crystals with direct gaps over 1.2 eV, it missed the refractive index measured below the gap by 3% on average, while Abbe numbers were about a quarter too high, and absorption near the edge was often only half the measured."}, "notes": ["If p, d or f levels of Sb form a band edge, spin–orbit coupling mixes them, which can shrink the spread between polarisations.", "The onsets share the error of HSE06's gap. In our tests on 150 semiconductors to which it gave 1 to 4 eV, HSE06 missed the measured gap by 0.3 eV on average, and was up to about 1 eV too narrow in ionic ones.", "Coordinates of k are in the reciprocal axes of the conventional cell."], "caution": "Some of these results are doubtful; see the notes after them.", "structure": {"cell": {"a": 6.706, "b": 11.357, "c": 7.027, "beta": 109.21}, "sites": [["Na", "4g", 0, 0.1722, 0], ["Ti", "2c", 0, 0, 0.5], ["Sb", "4h", 0, 0.3313, 0.5], ["S", "4i", 0.2231, 0, 0.2872], ["S", "8j", 0.2276, 0.1554, 0.7151]], "relaxed_in": "r²SCAN", "starting_structure": "a calculated one from the Alexandria database"}, "values": {"refractive_index_at_long_wavelengths": 3.5, "electronic_permittivity": 12.7, "refractive_index_at_589_nm": 1.98, "refractive_index_at_589_nm_by_polarisation": {"along a": 1.54, "along b": 1.65, "perpendicular to the ab plane": 2.77}, "birefringence_at_long_wavelengths": 1.44, "birefringence_at_589_nm": 1.23, "abbe_number": null, "onset_of_direct_absorption_at_1_per_μm_eV": 1.13, "onset_above_band_gap_eV": 0.09, "onset_of_direct_absorption_at_10_per_μm_eV": 1.21, "direct_absorption_at_589_nm_per_μm": 28, "efficiency_of_an_ideal_solar_cell_0.5_μm_thick_by_direct_absorption_percent": 29.8}, "ground_state": {"method": "r²SCAN", "program": "dft", "energy_above_hull_meV_per_atom": 35, "magnetic_order": "none"}, "notes_on_the_results": {"notes": ["Every transition is moved up by 0.44 eV, which makes the least direct gap 1.13 eV, as in HSE06. The band gap in HSE06 is 1.04 eV, and without phonons nothing is absorbed between the two.", "The transition across r²SCAN's least direct gap, at the zone-boundary point k = (0.5, 0.5, 0), is allowed: its Kane energy 2|p|²/m is 1.84 eV, as a mean over polarisations.", "Some polarisation reaches 1 per μm at 1.13 eV, and at 2.57 eV all of them do, a spread of 1.44 eV. The first polarisation lies along b and the last perpendicular to the ab plane, 90° apart.", "Up to 8 eV, the mean ε₂, smoothed by 0.1 eV, has peaks of 20 at 1.6 eV, 6.8 at 3.4 eV and 14 at 4.6 eV.", "Light of 589 nm lies above the direct gap, so the index there is the real part of a complex one, which we haven't tested and which can change fast with the wavelength. The mean index rises by 0.2967 from 656 to 486 nm, for an Abbe number of 3.3, which doesn't count, since the crystal absorbs at or near those wavelengths.", "The mean indices, the absorption, its onsets and the efficiency are from n and k averaged over the three principal polarisations, whose permittivities are the eigenvalues of the complex tensor. The electronic permittivity is the mean of those eigenvalues in the static limit, and so needn't be the mean index squared. At 589 nm the three polarisations have indices of 1.54, 1.65 and 2.77, and coefficients 4πk/λ of 43, 40 and 0.46 per μm. The onsets that are given for single polarisations are for linear ones, which needn't be these. Where the polarisations differ much, a real film or powder can be far from their mean, depending on its grains' size and orientation. Strong transitions at lower photon energies push at least one polarisation's ε₁ near or below zero there. Local fields and those transitions' lifetimes would move and weaken that resonance, so the values at this wavelength are only rough.", "Sunlight (AM1.5G) offers 46.2 mA/cm² above the band gap of 1.04 eV, of which a film 500 nm thick on a mirror, with no reflection at its front, absorbs 43.4 by direct transitions. With only the radiative loss of a perfect absorber with that gap, a film's efficiency would be 29.8%.", "The remaining notes are on the crystal's structure and ground state.", "Without spin–orbit coupling, a narrow gap in r²SCAN of a compound of Sb, Te, Hg or Tl can be too wide as well as too narrow."]}, "run_times": {"this_property": ["HSE06 single point with band energies (11 atoms, 63 k-points, bands at 7 k-points): 27 s on 16 vCPUs (Intel Xeon).", "HSE06 single point (11 atoms, 63 k-points): 25 s on 16 vCPUs (Intel Xeon).", "r²SCAN single point with independent-particle optics (11 atoms, 135 k-points, 101 bands, k·p interpolation between the k-points): 1.8 min on 4 vCPUs (Intel Xeon).", "r²SCAN single point with independent-particle optics (11 atoms, 135 k-points, 1 k-point for the optics, 22 empty bands): 26 s on 4 vCPUs (Intel Xeon).", "Together these used 23 vCPU-minutes."]}}